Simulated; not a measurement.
{"formula": "Sr2ZnFeO6", "space_group": "Fm-3m", "property": "magnetocrystalline anisotropy and orbital moments", "method": {"name": "r²SCAN with spin–orbit coupling, by second variation with a local stand-in for r²SCAN's exchange–correlation kernel in the spins' response", "program": "dft", "known_error": "On 20 ferromagnetic metals in our tests, given their measured structures and orders, it had the measured easy direction for 15 and the anisotropy constant within a factor of two for 10, but another order can reverse its sign."}, "notes": ["The finest k-mesh has 343 points, with 74 empty bands and a smearing of 0.1 eV.", "By its cubic symmetry the crystal has no anisotropy of second order.", "The remaining notes are on the crystal's structure and ground state.", "r²SCAN+U can choose the wrong magnetic order, or give one to a crystal that really has none."], "caution": "The crystal's structure or ground state is in some doubt; see the notes after the results.", "structure": {"cell": {"a": 7.744}, "sites": [["Sr", "8c", 0.25, 0.25, 0.25], ["Zn", "4a", 0, 0, 0], ["Fe", "4b", 0.5, 0.5, 0.5], ["O", "24e", 0.2609, 0, 0]], "relaxed_in": "r²SCAN+U (U = 2.5 eV on Fe)", "starting_structure": "a calculated one from the Open Quantum Materials Database"}, "values": {"anisotropy_constant_MJ_per_m3": null}, "ground_state": {"method": "r²SCAN+U", "program": "dft", "energy_above_hull_meV_per_atom": 79, "magnetic_order": "ferromagnetic"}, "notes_on_the_results": {"notes": ["None of the figures below is given as a value, since it is an oxide or a halide that comes out as a metal, which is often false and then spoils the anisotropy.", "Spin–orbit coupling is added to the collinear state by second variation. In r²SCAN the spin moments within atomic spheres are Fe 2.35, O 0.21 μB. This calculation leaves out the U, so its moments and gap differ from the ground state's. The net spin moment gives μ₀M = 0.40 T.", "Orbital moments within atomic spheres, in second variation, with the spins along a, and positive where parallel to the atom's spin: O 0.003 μB.", "The remaining notes are on the crystal's structure and ground state.", "The Fe ions lie on a symmetry axis and, by a rough count from the net moment, may have their d level partly filled. Uniform strains that split it led to no clearly lower state, but no run started from a Jahn–Teller distortion that alternates from ion to ion. So r²SCAN+U could have missed a gap that needs such a distortion, or an order of the orbitals or charges.", "The crystal comes out as a metal with its U, which suits insulators: a U favours moments, and an order of charges or orbitals that would open a gap can be missed."]}, "run_times": {"this_property": ["r²SCAN single point with force-theorem magnetic anisotropy (10 atoms, 7×7×7 k-mesh, spin-polarised): 28 s on 4 vCPUs (Intel Xeon)."]}}